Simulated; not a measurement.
{"formula": "Sc6Cu5Ge", "space_group": "Immm", "property": "optical response and colour of a metal", "method": {"name": "r²SCAN", "program": "dft", "known_error": "In our tests on 21 metals, its reflectance near 633 nm missed the measured one by 4 percentage points in the median, but by 19 to 28 in copper, TiN and AuAl₂, and in an earlier test by 38 in VN."}, "notes": ["The spectrum is that of independent particles, without local fields or spin–orbit coupling. The free electrons' damping isn't calculated, but taken as 0.1 eV. The transitions between bands are smeared by 0.1 eV, and their lifetimes, which would smooth peaks and dips, are left out.", "A reflectance is a flat surface's at normal incidence, and the colour is that of its mirror reflection in daylight. They and ε are means over polarisations. The film is free-standing and has that mean ε, and the sunlight is AM1.5G. The sphere is far smaller than the wavelength, and a value for a range is a mean over photon energy. The dip is the lowest clear local minimum from 390 to 750 nm, and its place is only rough.", "r²SCAN puts the filled d bands of Cu too high, so any transitions from them begin too low, in a true metal by some tenths of an eV.", "The lowest plasmon is taken as the first energy at which ε₁ rises through zero with an ε₂ under 2, or under 5 if that zero is sharp. The strongest peak of energy loss can lie far higher. Over 8 eV ε₁ often grazes zero, so the plasmon can be many eV wide, and another zero could have counted. Its energy hasn't been tested against measurement."], "values": {"unscreened_plasma_energy_of_free_electrons_eV": 3.7, "least_unscreened_plasma_energy_over_polarisations_eV": 3.11, "polarisation_of_plasmon_and_onset": "along c", "lowest_plasmon_eV": 13.13, "interband_onset_eV": null, "reflectance_percent": {"450 nm": 36, "550 nm": 40, "633 nm": 42, "650 nm": 43}, "permittivity_at_633_nm": {"ε1": 0.2, "ε2": 10}, "dip_in_reflectance": {"wavelength_nm": 470, "reflectance_percent": 35}, "interband_ε2": {"0.5 eV": 71, "0.75 eV": 25, "1 eV": 15, "1.25 eV": 14, "1.5 eV": 11, "2 eV": 9.9, "3 eV": 9.8, "5 eV": 11}, "colour_CIELAB": {"L*": 69, "a*": 1, "b*": 5, "C*": 5}, "sunlight_absorbed_by_an_opaque_piece_percent": 47, "daylight_through_a_10_nm_film_percent": 42, "width_of_hyperbolic_range_eV": 0.0, "absorption_of_a_small_sphere_in_water_um2_per_um3": {"400 to 700 nm": 20, "700 to 1350 nm": 9.9}, "mean_interband_ε2_from_800_to_2500_nm": 22}, "structure": {"cell": {"a": 4.588, "b": 6.514, "c": 13.85}, "sites": [["Sc", "4g", 0, 0.2453, 0], ["Sc", "8l", 0, 0.2526, 0.3315], ["Cu", "2b", 0, 0.5, 0.5], ["Cu", "4i", 0, 0, 0.1657], ["Cu", "4j", 0.5, 0, 0.3282], ["Ge", "2c", 0.5, 0.5, 0]], "relaxed_in": "r²SCAN", "starting_structure": "a calculated one from the Alexandria database"}, "ground_state": {"method": "r²SCAN", "program": "dft", "energy_above_hull_meV_per_atom": 37, "magnetic_order": "none"}, "notes_on_the_results": {"notes": ["The free electrons' plasma energy is 3.70 eV (3.9 along a, 3.1 along b and 4.0 along c). The plasmon is given for light polarised along c, where the crystal conducts best. That polarisation's ε₁ first rises through zero at 2.01 eV, but with an ε₂ of 9.4 that is too damped to count as a plasmon. The lowest zero that is sharp, or has little loss, is the plasmon at 13.13 eV.", "Up to 8 eV, the mean ε₂ of the transitions between bands has a local peak of 12 at 5.1 eV. For light polarised along c, the ε₂ of the transitions between bands is already over 1 at 0.3 eV, the lowest energy that is looked at, so no onset is given. A clear window, in which it stays under 1 just above the plasmon, is looked for only where the plasmon lies under 5 eV.", "At 633 nm, by axis, ε is 0.61 + 9.2i along a, 0.57 + 12i along b and −0.58 + 9.7i along c. Depending on the polarisation, it reflects 39% along a, 44% along b and 43% along c, a contrast of 4 points by the unrounded values.", "The absorption of a small sphere of it in water has no strong, clear peak between 0.5 and 5 eV, but rises to 43 μm² per μm³ by 5 eV. The sphere's plasmon needs ε₁ near −3.5 and a small ε₂.", "From 4.70 eV to 5.06 eV, ε₁ is negative for one polarisation and positive for another, and that is the widest of several such stretches. But to count as hyperbolic it has to be larger in size than ε₂ in both, and no such range is 0.05 eV wide. Within that stretch it comes nearest at 5.03 eV, where ε is 0.34 + 12i along a, −0.30 + 11i along b and −0.14 + 11i along c."]}, "run_times": {"this_property": ["r²SCAN single point with independent-particle optics (12 atoms, 320 k-points, 160-point k-mesh for the optics, 181 bands, k·p interpolation between the k-points): 2.3 min on 4 vCPUs (AMD EPYC)."]}}